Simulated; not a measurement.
{"material": "amorphous Si₉₁Al₉ oxynitride with 9% N", "family": "silicate glasses and oxynitrides", "design": {"base": "Si", "second": "Al", "second_percent": 9, "third": null, "third_percent": 0, "fourth": null, "fourth_percent": 0, "nitrogen": 9}, "nominal_atomic_percent": {"Al": 3.14, "N": 5.87, "O": 59.3, "Si": 31.7}, "method": "The learned potential PET-MAD-S 1.6 cooled 6 melts of about 100 atoms (starting temperature 4100 to 4500 K) at 90 to 98 K/ps, with its pressure corrected to DFT's, to 45% of their starting temperature, and then to 300 K in a few ps. r²SCAN+rVV10 then relaxed each glass's atoms and volume at 0 K. Springs kept the hot anions from pairing. So fast a quench leaves more disorder than a real glass has, and the composition may really crystallise or unmix. VASP then calculated the cells in r²SCAN+rVV10 at one k-point, without spin. A cell counts as relaxed if no force is over 0.15 eV/Å. A learned potential proposes how the ions follow a strain or a field, and directions in which it slides are pinned. That can leave one cell's modulus a fifth too high. The moduli are Voigt's averages, an upper bound. Neighbours are counted within 1.32 times the cation's usual distance to its three nearest anions, and their means are over the cations. The mean bond length averages each kind of bond's median. The formation energy is from the elements' crystals and molecules, whose runs had their own cutoff and k-meshes, with no correction. The electrons' responses are plain r²SCAN's. The spectrum is of independent electrons on a finer mesh, with the empty bands raised by HSE06's shift. Tauc's line is fitted where α is 30,000 to 200,000 per cm, and no gap is given where it ends well below the cells' lowest transitions. The index is at 633 nm, from ε∞ in a finite field, with that spectrum's dispersion.", "check_against_measurements": {"summary": "Against measurements on dense films and bulk glasses of oxides and oxynitrides, this method's mean error, and its root-mean-square error in a change, were: density 1% low and 5% (45 cases); Young's modulus 18% low and 21% (29 cases); index 1% high and 3% (34 cases); dielectric constant κ 3% low and 37% (76 cases); Tauc gap 13% low and 23% (31 cases, and 1 with no value). Over amorphous materials of all sorts, they were 1% high and 2% for 50 bond lengths, and 1% high and 13% for 53 coordination numbers. No formation energy or thermal conductivity was compared.", "properties": {"density": {"bar": "met", "least_change_taken_as_resolved": "12%"}, "Young's modulus": {"bar": "missed, with an error in a change of 21% (23% among films), against a bar of 11% and 64% for predicting no change", "least_change_taken_as_resolved": "26%"}, "refractive index": {"bar": "missed, with an error in a change of 4.1% among films, against a bar of 3.5% and 19% for predicting no change", "least_change_taken_as_resolved": "7%"}, "dielectric constant κ": {"bar": "missed, with an error in a change of 37% (45% among films), against a bar of 15% and 90% for predicting no change", "least_change_taken_as_resolved": "57%"}, "Tauc gap": {"bar": "missed, with an error in a change of 23%, against a bar of 9% and 39% for predicting no change", "least_change_taken_as_resolved": "26%"}, "mean bond length": {"bar": "missed, with an error in a change of 2.7% among films, against a bar of 2% and 22% for predicting no change", "least_change_taken_as_resolved": "4%"}, "mean coordination number": {"bar": "missed, with an error in a change of 13% (15% among films), against a bar of 10% and 69% for predicting no change", "least_change_taken_as_resolved": "17%"}}}, "density_g_per_cm3": {"mean": 2.305, "standard_error": 0.063, "cells": 6}, "youngs_modulus_gpa": {"mean": 80.741, "standard_error": 6.311, "cells": 6}, "refractive_index": {"mean": 1.517, "standard_error": 0.015, "cells": 4}, "static_dielectric_constant": {"mean": 4.378, "standard_error": 0.185, "cells": 4}, "tauc_gap_ev": {"mean": 6.709, "standard_error": 0.446, "cells": 4}, "mean_coordination": {"mean": 3.995, "standard_error": 0.011, "cells": 6}, "mean_bond_length_angstrom": {"mean": 1.646, "standard_error": 0.002, "cells": 6}, "formation_energy_ev_per_atom": {"mean": -2.762, "standard_error": 0.015, "cells": 6}, "reuss_lower_bound_on_youngs_modulus_gpa": 72.422, "neighbours": {"Al": {"N": {"number": 0.526, "median_distance_angstrom": 1.862}, "O": {"number": 3.526, "median_distance_angstrom": 1.743}}, "N": {"Al": {"number": 0.286, "median_distance_angstrom": 1.862}, "Si": {"number": 2.629, "median_distance_angstrom": 1.724}}, "O": {"Al": {"number": 0.187, "median_distance_angstrom": 1.743}, "Si": {"number": 1.872, "median_distance_angstrom": 1.622}}, "Si": {"N": {"number": 0.482, "median_distance_angstrom": 1.724}, "O": {"number": 3.508, "median_distance_angstrom": 1.622}}}, "spectrum": {"note": "Near and below the gap it includes the defect states that so fast a quench leaves.", "photon_energy_ev": [5.7, 6.2, 6.7, 7.2, 7.7, 8.2, 8.7, 9.2, 9.7], "epsilon_2": [0.006, 0.021, 0.045, 0.122, 0.163, 0.277, 0.515, 0.765, 1.087]}, "notes_on_the_results": {"remarks": ["HSE06's highest filled and lowest empty levels at Γ, which may be a defect's, lie 5.87, 5.93, 4.75, 4.43 eV apart in the cells. It puts the six levels on each side of the gap 1.04 eV further apart, on average, than r²SCAN does.", "Tauc's line is fitted to the cells' mean r²SCAN spectrum of independent electrons, raised by that much, where α is 30,000 to 200,000 cm⁻¹. α first reaches 10,000 cm⁻¹ at 6.75 eV and 100,000 cm⁻¹ at 8.55 eV.", "The cells' own indices are 1.516, 1.488, 1.507, 1.556, and those cells' mean density is 2.319 g/cm³."]}, "run_times": ["melt and quench on the learned potential PET-MAD-S 1.6 (with VASP's single points, to correct its pressure), 6 runs (98 to 103 atoms): 6,279 to 7,571 s each on 4 vCPUs (AMD EPYC).", "r²SCAN+rVV10 relaxation in VASP, 6 runs (98 to 103 atoms): 372 to 1,783 s each on 16 vCPUs (AMD EPYC).", "r²SCAN response to a field in VASP, 4 runs (98 to 103 atoms): 1,293 to 1,716 s each on 16 vCPUs (AMD EPYC).", "r²SCAN response to a field in VASP (again, by damped steps, as the Born charges had missed their sum rule), 4 runs (98 to 103 atoms): 1,289 to 2,107 s each on 16 vCPUs (AMD EPYC).", "r²SCAN+rVV10 force constants in VASP, 4 runs (98 to 103 atoms): 431 to 864 s each on 16 vCPUs (AMD EPYC).", "r²SCAN+rVV10 elastic constants in VASP, 6 runs (98 to 103 atoms): 842 to 1,275 s each on 16 vCPUs (AMD EPYC, Intel Xeon).", "HSE06 levels in VASP, 4 runs (98 to 103 atoms): 111 to 199 s each on 16 vCPUs (AMD EPYC).", "r²SCAN optical spectrum in VASP, 4 runs (98 to 103 atoms): 530 to 693 s each on 16 vCPUs (AMD EPYC, Intel Xeon)."]}